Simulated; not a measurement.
{"formula": "Na2SrU2O7", "space_group": "I4/mmm", "property": "refractive index and optical absorption", "method": {"name": "r²SCAN+U by independent particles, moved to HSE06's gap, without excitons, local fields, phonons or spin–orbit coupling", "program": "dft", "known_error": "We have no test on magnets, and in our tests on 54 other crystals with direct gaps over 1.2 eV, it missed the refractive index measured below the gap by 3% on average."}, "notes": ["In a magnet one shift for all transitions is crude, and those within an ion's own shell, which colour many such crystals, are missing. With uranium, spin–orbit coupling could lower the edge by anything from almost nothing to about 1.2 eV, and no value from this spectrum is corrected for that. If p, d or f levels of uranium form a band edge, spin–orbit coupling mixes them, which can brighten a weak or forbidden transition, though not one that parity forbids, and can shrink the spread between polarisations. r²SCAN+U misplaces the f levels of uranium, so the transitions from or to them are unreliable.", "Spin–orbit coupling, which is left out, splits a partly filled f shell, and may change the gap and this spectrum markedly.", "The onsets share the error of HSE06's gap. We have no test on such magnets, and in our tests on four magnetic dioxides of actinides HSE06 missed the measured gap by 0.3 eV on average.", "The remaining notes are on the crystal's structure and ground state.", "The ground state's moments on uranium are the spins alone, without the orbital moments that spin–orbit coupling brings. The real moments on uranium, and their order, may be quite different, or they may vanish.", "In our tests on UO₂, CeO₂ and CeF₃, the gap in r²SCAN+U was about 1 to 3 eV too narrow (against the measured gaps in Chen and Kaltsoyannis, J. Phys. Chem. C 126, 11426, 2022; Lukens et al., Chemical Science, 2023; and Itoh et al., Journal of Luminescence, 2009).", "With spin–orbit coupling a gap in r²SCAN+U is usually too narrow, so it needn't be nearer the real one than the gap without.", "r²SCAN+U can choose the wrong magnetic order, or give one to a crystal that really has none."], "structure": {"cell": {"a": 4.328, "c": 20.115}, "sites": [["Na", "4d", 0, 0.5, 0.25], ["Sr", "2a", 0, 0, 0], ["U", "4e", 0, 0, 0.3935], ["O", "2b", 0, 0, 0.5], ["O", "4e", 0, 0, 0.2924], ["O", "8g", 0, 0.5, 0.0923]], "relaxed_in": "r²SCAN+U (U = 1 eV on uranium)", "starting_structure": "a calculated one from the Alexandria database"}, "values": {"refractive_index_at_long_wavelengths": 1.91, "electronic_permittivity": 3.65, "refractive_index_at_589_nm": 1.95, "refractive_index_at_589_nm_by_polarisation": {"across c": 1.93, "along c": 1.99}, "birefringence_at_long_wavelengths": 0.057, "birefringence_at_589_nm": 0.057, "abbe_number": 31, "onset_of_direct_absorption_at_1_per_μm_eV": 4.88, "onset_above_band_gap_eV": 1.07, "onset_of_direct_absorption_at_10_per_μm_eV": 5.42, "direct_absorption_at_589_nm_per_μm": 0, "efficiency_of_an_ideal_solar_cell_0.5_μm_thick_by_direct_absorption_percent": 0.1}, "ground_state": {"method": "r²SCAN+U", "program": "dft", "energy_above_hull_meV_per_atom": 31, "magnetic_order": "antiferromagnetic"}, "notes_on_the_results": {"notes": ["Every transition is moved up by 1.34 eV, which makes the least direct gap 3.85 eV, as in HSE06. The band gap in HSE06 is 3.81 eV, and without phonons nothing is absorbed between the two.", "The transition across r²SCAN+U's least direct gap is forbidden or nearly so: its Kane energy 2|p|²/m is under 0.01 eV. The first transition at that point whose mean Kane energy is 1 eV or more lies 1.72 eV higher.", "Direct absorption that is under 1 per μm, but can still matter in a thick piece, begins at the least direct gap of 3.85 eV.", "Some polarisation reaches 1 per μm at 3.88 eV, and each has done so by 4.42 eV. But they don't all reach it at once until 5.33 eV. By axis, it is first reached at 3.88 eV across c and 4.42 eV along c.", "Up to 11 eV, the mean ε₂, smoothed by 0.1 eV, has peaks of 4.9 at 5.9 eV, 4.4 at 8.1 eV and 4.3 at 8.9 eV."]}, "run_times": {"this_property": ["HSE06 single point with band energies, 2 runs (24 atoms, 20 k-points, bands at 7 k-points, spin-polarised): 6.0 to 11 min each on 16 vCPUs.", "PBEsol+U single point, 2 runs (24 atoms, 15 k-points, spin-polarised): 48 to 59 s each on 4 vCPUs (Intel Xeon).", "PBEsol+U search for the lowest filling of the orbitals (24 atoms, 15 k-points, spin-polarised, light settings): 48 s on 4 vCPUs (Intel Xeon).", "r²SCAN+U single point with independent-particle optics, 2 runs (24 atoms, 100 k-points, spin-polarised): 47 s (1 k-point for the optics, 98 empty bands) and 23 min (136 empty bands, k·p interpolation between the k-points) on 16 vCPUs (Intel Xeon).", "Together these used 11 vCPU-hours."]}}